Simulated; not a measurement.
{"series": "On surfaces of Al₂O₃ that end in a halide, a metal atom takes 3 acac in exchange for the surface's halide", "what_changes": "the face or the site", "about": "These values are gathered from the members' own records, and the series may have further members that aren't given here. A pair of members is compared in the methods that have both. The methods disagree on it if two put it in opposite orders, each by more than any stated margin, and it's otherwise too close to tell if one is within that margin. Signs are counted likewise. A percentage is null where the mean size is within the margin. Agreement between methods doesn't show that they're right.", "quantities": [{"quantity": "the energy to take up the last ligand from its acid, in eV", "methods_and_checks": ["A model of a step in thermal atomic layer etching. Materials and reagents are varied systematically, so this pair needn't be a known or workable etch. Each value is the energy of its equation's right side less the left, so a large positive one is a very unfavourable step. What isn't in square brackets is a gas. Each gas is the one written molecule, though some would condense or form dimers, as those of Al and Ga do strongly. Plane-wave PAW DFT, with no zero-point terms. Learned potentials proposed the structures, r²SCAN+rVV10 converged them, and any other method is a single point on those. RPBE has no dispersion term, so can put a state that dispersion binds, as it does a large adsorbed molecule, far too high. This sort missed our check against the temperatures at which chlorosilanes and TiCl₄ begin to etch fluoride powders, which tests only an order. Over 17 cases, the energy of an atom's whole removal from one flat face in r²SCAN+rVV10 put 28 of 38 like pairs (74%) in the measured order, where the mark was 75% and chance gives 50%. Those cases rest on seven slabs, and no other ligand or sort of surface was tested. With two or more ligands on the atom, one search alone can miss a far lower form. "], "members": [{"member": "amorphous Al₂O₃ with 7.2 F per nm²", "note": "[Al with 2 acac] + Hacac → [Al with 3 acac] + HF. With 2 acac, the Al atom has moved 2.8 Å from its site. With 3 acac, the Al atom has moved 2.9 Å from its site. acac is acetylacetonate. The whole face can rebuild to a lower form. Its own record lists a doubt.", "r²SCAN+rVV10": 0.66, "HSE06-D3(BJ)": 0.57, "rev-vdW-DF2": 0.86, "ωB97M-V": 0.44}, {"member": "fluorinated α-Al₂O₃(0001), with 10.2 F per nm²", "note": "[Al with 2 acac] + Hacac → [Al with 3 acac] + HF. It starts from a rebuilt surface, 0.97 eV below the prepared one in r²SCAN+rVV10, in which the Al atom has moved 5.5 Å and has 3 F and 3 O as neighbours. With 3 acac, 1 of the surface's own F has gone to a new site, and that state's energy includes this, on which the methods can differ much. acac is acetylacetonate. By a learned potential, the surface with 3 acac on its Al atom and 3 F fewer is metastable by about 0.5 eV. Its own record lists a doubt.", "r²SCAN+rVV10": 0.17, "HSE06-D3(BJ)": 0.16, "rev-vdW-DF2": 0.29, "RPBE": 1.71, "ωB97M-V": -0.07}, {"member": "fluorinated α-Al₂O₃(0001), with 15.3 F per nm²", "note": "[Al with 2 acac] + Hacac → [Al with 3 acac] + HF. With 2 acac, the Al atom has moved 3.1 Å from its site, and is already partly removed. With 3 acac, the Al atom has moved 5.3 Å from its site, and is already partly removed. acac is acetylacetonate. By a learned potential, the surface with 3 acac on its Al atom and 3 F fewer is metastable by about 0.7 eV. Its own record lists a doubt.", "r²SCAN+rVV10": 0.57, "HSE06-D3(BJ)": 0.55, "rev-vdW-DF2": 0.6, "ωB97M-V": 0.43}]}, {"quantity": "the energy for the atom to leave with its ligands, in eV", "methods_and_checks": ["A model of a step in thermal atomic layer etching. Materials and reagents are varied systematically, so this pair needn't be a known or workable etch. Each value is the energy of its equation's right side less the left, so a large positive one is a very unfavourable step. What isn't in square brackets is a gas. Each gas is the one written molecule, though some would condense or form dimers, as those of Al and Ga do strongly. Plane-wave PAW DFT, with no zero-point terms. Learned potentials proposed the structures, r²SCAN+rVV10 converged them, and any other method is a single point on those. RPBE has no dispersion term, so can put a state that dispersion binds, as it does a large adsorbed molecule, far too high. This sort missed our check against the temperatures at which chlorosilanes and TiCl₄ begin to etch fluoride powders, which tests only an order. Over 17 cases, the energy of an atom's whole removal from one flat face in r²SCAN+rVV10 put 28 of 38 like pairs (74%) in the measured order, where the mark was 75% and chance gives 50%. Those cases rest on seven slabs, and no other ligand or sort of surface was tested. With two or more ligands on the atom, one search alone can miss a far lower form. "], "members": [{"member": "amorphous Al₂O₃ with 7.2 F per nm²", "note": "[Al with 3 acac] → [vacancy] + Al(acac)₃. With 3 acac, the Al atom has moved 2.9 Å from its site. The whole face can rebuild to a lower form. Its own record lists a doubt.", "r²SCAN+rVV10": 2.67, "HSE06-D3(BJ)": 2.69, "rev-vdW-DF2": 2.04, "ωB97M-V": 2.9}, {"member": "fluorinated α-Al₂O₃(0001), with 10.2 F per nm²", "note": "[Al with 3 acac] → [vacancy] + Al(acac)₃. It starts from a rebuilt surface, 0.97 eV below the prepared one in r²SCAN+rVV10, in which the Al atom has moved 5.5 Å and has 3 F and 3 O as neighbours. With 3 acac, 1 of the surface's own F has gone to a new site, and that state's energy includes this, on which the methods can differ much. By a learned potential, the surface with 3 acac on its Al atom and 3 F fewer is metastable by about 0.5 eV. Its own record lists a doubt.", "r²SCAN+rVV10": 5.01, "HSE06-D3(BJ)": 5.09, "rev-vdW-DF2": 4.37, "RPBE": 0.85, "ωB97M-V": 5.22}, {"member": "fluorinated α-Al₂O₃(0001), with 15.3 F per nm²", "note": "[Al with 3 acac] → [vacancy] + Al(acac)₃. With 3 acac, the Al atom has moved 5.3 Å from its site, and is already partly removed. By a learned potential, the surface with 3 acac on its Al atom and 3 F fewer is metastable by about 0.7 eV. Its own record lists a doubt.", "r²SCAN+rVV10": 1.38, "HSE06-D3(BJ)": 1.51, "rev-vdW-DF2": 1.12, "ωB97M-V": 1.54}]}, {"quantity": "the energy of the whole removal from this site, in eV", "methods_and_checks": ["A model of a step in thermal atomic layer etching. Materials and reagents are varied systematically, so this pair needn't be a known or workable etch. Each value is the energy of its equation's right side less the left, so a large positive one is a very unfavourable step. What isn't in square brackets is a gas. Each gas is the one written molecule, though some would condense or form dimers, as those of Al and Ga do strongly. Plane-wave PAW DFT, with no zero-point terms. Learned potentials proposed the structures, r²SCAN+rVV10 converged them, and any other method is a single point on those. RPBE has no dispersion term, so can put a state that dispersion binds, as it does a large adsorbed molecule, far too high. This sort missed our check against the temperatures at which chlorosilanes and TiCl₄ begin to etch fluoride powders, which tests only an order. Over 17 cases, the energy of an atom's whole removal from one flat face in r²SCAN+rVV10 put 28 of 38 like pairs (74%) in the measured order, where the mark was 75% and chance gives 50%. Those cases rest on seven slabs, and no other ligand or sort of surface was tested. With two or more ligands on the atom, one search alone can miss a far lower form. "], "members": [{"member": "amorphous Al₂O₃ with 7.2 F per nm²", "note": "[surface] + 3 Hacac → [vacancy] + Al(acac)₃ + 3 HF. The whole face can rebuild to a lower form. Its own record lists a doubt.", "r²SCAN+rVV10": 2.11, "HSE06-D3(BJ)": 2.04, "rev-vdW-DF2": 1.86, "RPBE": 1.55, "ωB97M-V": 1.82}, {"member": "fluorinated α-Al₂O₃(0001), with 10.2 F per nm²", "note": "[surface] + 3 Hacac → [vacancy] + Al(acac)₃ + 3 HF. It starts from a rebuilt surface, 0.97 eV below the prepared one in r²SCAN+rVV10, in which the Al atom has moved 5.5 Å and has 3 F and 3 O as neighbours. Its own record lists a doubt.", "r²SCAN+rVV10": 3.24, "HSE06-D3(BJ)": 3.12, "rev-vdW-DF2": 2.99, "RPBE": 2.65, "ωB97M-V": 2.96}, {"member": "fluorinated α-Al₂O₃(0001), with 15.3 F per nm²", "note": "[surface] + 3 Hacac → [vacancy] + Al(acac)₃ + 3 HF. Its own record lists a doubt.", "r²SCAN+rVV10": 3.64, "HSE06-D3(BJ)": 3.43, "rev-vdW-DF2": 3.11, "RPBE": 2.24, "ωB97M-V": 3.33}], "agreement": {"margin": 0.03, "all methods but RPBE": {"on_each_member's_sign": {"agree": 3, "disagree": 0}, "on_each_pair's_order": {"agree": 3, "disagree": 0}}, "all methods": {"on_each_member's_sign": {"agree": 3, "disagree": 0}, "on_each_pair's_order": {"agree": 2, "disagree": 1}}, "HSE06-D3(BJ) against r²SCAN+rVV10": {"on_each_member's_sign": {"agree": 3, "disagree": 0}, "on_each_pair's_order": {"agree": 3, "disagree": 0}, "mean_difference": -0.133, "mean_absolute_difference_as_percent_of_the_mean_size": 4.4, "mean_absolute_difference_in_changes_between_members_as_percent_of_their_mean_size": 9.2}, "rev-vdW-DF2 against r²SCAN+rVV10": {"on_each_member's_sign": {"agree": 3, "disagree": 0}, "on_each_pair's_order": {"agree": 3, "disagree": 0}, "mean_difference": -0.343, "mean_absolute_difference_as_percent_of_the_mean_size": 11.5, "mean_absolute_difference_in_changes_between_members_as_percent_of_their_mean_size": 18.3}, "ωB97M-V against r²SCAN+rVV10": {"on_each_member's_sign": {"agree": 3, "disagree": 0}, "on_each_pair's_order": {"agree": 3, "disagree": 0}, "mean_difference": -0.293, "mean_absolute_difference_as_percent_of_the_mean_size": 9.8, "mean_absolute_difference_in_changes_between_members_as_percent_of_their_mean_size": 2.0}, "RPBE against r²SCAN+rVV10": {"on_each_member's_sign": {"agree": 3, "disagree": 0}, "on_each_pair's_order": {"agree": 2, "disagree": 1}, "mean_difference": -0.85, "mean_absolute_difference_as_percent_of_the_mean_size": 28.4, "mean_absolute_difference_in_changes_between_members_as_percent_of_their_mean_size": 54.9}}}, {"quantity": "the energy to take up the last ligand from another reagent, in eV", "methods_and_checks": ["A model of a step in thermal atomic layer etching. Materials and reagents are varied systematically, so this pair needn't be a known or workable etch. Each value is the energy of its equation's right side less the left, so a large positive one is a very unfavourable step. What isn't in square brackets is a gas. Each gas is the one written molecule, though some would condense or form dimers, as those of Al and Ga do strongly. Plane-wave PAW DFT, with no zero-point terms. Learned potentials proposed the structures, r²SCAN+rVV10 converged them, and any other method is a single point on those. RPBE has no dispersion term, so can put a state that dispersion binds, as it does a large adsorbed molecule, far too high. This sort missed our check against the temperatures at which chlorosilanes and TiCl₄ begin to etch fluoride powders, which tests only an order. Over 17 cases, the energy of an atom's whole removal from one flat face in r²SCAN+rVV10 put 28 of 38 like pairs (74%) in the measured order, where the mark was 75% and chance gives 50%. Those cases rest on seven slabs, and no other ligand or sort of surface was tested. With two or more ligands on the atom, one search alone can miss a far lower form. "], "members": [{"member": "amorphous Al₂O₃ with 7.2 F per nm²", "note": "[Al with 2 acac] + Sn(acac)₂ → [Al with 3 acac] + SnF(acac). With 2 acac, the Al atom has moved 2.8 Å from its site. With 3 acac, the Al atom has moved 2.9 Å from its site. The whole face can rebuild to a lower form. Its own record lists a doubt.", "r²SCAN+rVV10": 0.43, "HSE06-D3(BJ)": 0.34, "rev-vdW-DF2": 0.59, "ωB97M-V": 0.3}, {"member": "fluorinated α-Al₂O₃(0001), with 10.2 F per nm²", "note": "[Al with 2 acac] + Sn(acac)₂ → [Al with 3 acac] + SnF(acac). It starts from a rebuilt surface, 0.97 eV below the prepared one in r²SCAN+rVV10, in which the Al atom has moved 5.5 Å and has 3 F and 3 O as neighbours. With 3 acac, 1 of the surface's own F has gone to a new site, and that state's energy includes this, on which the methods can differ much. By a learned potential, the surface with 3 acac on its Al atom and 3 F fewer is metastable by about 0.5 eV. Its own record lists a doubt.", "r²SCAN+rVV10": -0.06, "HSE06-D3(BJ)": -0.07, "rev-vdW-DF2": 0.03, "RPBE": 1.15, "ωB97M-V": -0.21}, {"member": "fluorinated α-Al₂O₃(0001), with 15.3 F per nm²", "note": "[Al with 2 acac] + Sn(acac)₂ → [Al with 3 acac] + SnF(acac). With 2 acac, the Al atom has moved 3.1 Å from its site, and is already partly removed. With 3 acac, the Al atom has moved 5.3 Å from its site, and is already partly removed. By a learned potential, the surface with 3 acac on its Al atom and 3 F fewer is metastable by about 0.7 eV. Its own record lists a doubt.", "r²SCAN+rVV10": 0.34, "HSE06-D3(BJ)": 0.32, "rev-vdW-DF2": 0.34, "RPBE": 0.9, "ωB97M-V": 0.29}]}, {"quantity": "the energy of the whole removal from this site by that reagent, in eV", "methods_and_checks": ["A model of a step in thermal atomic layer etching. Materials and reagents are varied systematically, so this pair needn't be a known or workable etch. Each value is the energy of its equation's right side less the left, so a large positive one is a very unfavourable step. What isn't in square brackets is a gas. Each gas is the one written molecule, though some would condense or form dimers, as those of Al and Ga do strongly. Plane-wave PAW DFT, with no zero-point terms. Learned potentials proposed the structures, r²SCAN+rVV10 converged them, and any other method is a single point on those. RPBE has no dispersion term, so can put a state that dispersion binds, as it does a large adsorbed molecule, far too high. This sort missed our check against the temperatures at which chlorosilanes and TiCl₄ begin to etch fluoride powders, which tests only an order. Over 17 cases, the energy of an atom's whole removal from one flat face in r²SCAN+rVV10 put 28 of 38 like pairs (74%) in the measured order, where the mark was 75% and chance gives 50%. Those cases rest on seven slabs, and no other ligand or sort of surface was tested. With two or more ligands on the atom, one search alone can miss a far lower form. "], "members": [{"member": "amorphous Al₂O₃ with 7.2 F per nm²", "note": "[surface] + 3 Sn(acac)₂ → [vacancy] + Al(acac)₃ + 3 SnF(acac). The whole face can rebuild to a lower form. Its own record lists a doubt.", "r²SCAN+rVV10": 1.42, "HSE06-D3(BJ)": 1.35, "rev-vdW-DF2": 1.07, "RPBE": -0.15, "ωB97M-V": 1.37}, {"member": "fluorinated α-Al₂O₃(0001), with 10.2 F per nm²", "note": "[surface] + 3 Sn(acac)₂ → [vacancy] + Al(acac)₃ + 3 SnF(acac). It starts from a rebuilt surface, 0.97 eV below the prepared one in r²SCAN+rVV10, in which the Al atom has moved 5.5 Å and has 3 F and 3 O as neighbours. Its own record lists a doubt.", "r²SCAN+rVV10": 2.56, "HSE06-D3(BJ)": 2.43, "rev-vdW-DF2": 2.2, "RPBE": 0.95, "ωB97M-V": 2.52}, {"member": "fluorinated α-Al₂O₃(0001), with 15.3 F per nm²", "note": "[surface] + 3 Sn(acac)₂ → [vacancy] + Al(acac)₃ + 3 SnF(acac). Its own record lists a doubt.", "r²SCAN+rVV10": 2.96, "HSE06-D3(BJ)": 2.74, "rev-vdW-DF2": 2.32, "RPBE": 0.54, "ωB97M-V": 2.89}], "agreement": {"margin": 0.03, "all methods but RPBE": {"on_each_member's_sign": {"agree": 3, "disagree": 0}, "on_each_pair's_order": {"agree": 3, "disagree": 0}}, "all methods": {"on_each_member's_sign": {"agree": 2, "disagree": 1}, "on_each_pair's_order": {"agree": 2, "disagree": 1}}, "HSE06-D3(BJ) against r²SCAN+rVV10": {"on_each_member's_sign": {"agree": 3, "disagree": 0}, "on_each_pair's_order": {"agree": 3, "disagree": 0}, "mean_difference": -0.14, "mean_absolute_difference_as_percent_of_the_mean_size": 6.1, "mean_absolute_difference_in_changes_between_members_as_percent_of_their_mean_size": 9.7}, "rev-vdW-DF2 against r²SCAN+rVV10": {"on_each_member's_sign": {"agree": 3, "disagree": 0}, "on_each_pair's_order": {"agree": 3, "disagree": 0}, "mean_difference": -0.45, "mean_absolute_difference_as_percent_of_the_mean_size": 19.5, "mean_absolute_difference_in_changes_between_members_as_percent_of_their_mean_size": 18.8}, "ωB97M-V against r²SCAN+rVV10": {"on_each_member's_sign": {"agree": 3, "disagree": 0}, "on_each_pair's_order": {"agree": 3, "disagree": 0}, "mean_difference": -0.0533, "mean_absolute_difference_as_percent_of_the_mean_size": 2.3, "mean_absolute_difference_in_changes_between_members_as_percent_of_their_mean_size": 1.9}, "RPBE against r²SCAN+rVV10": {"on_each_member's_sign": {"agree": 2, "disagree": 1}, "on_each_pair's_order": {"agree": 2, "disagree": 1}, "mean_difference": -1.87, "mean_absolute_difference_as_percent_of_the_mean_size": 80.7, "mean_absolute_difference_in_changes_between_members_as_percent_of_their_mean_size": 55.2}}}]}